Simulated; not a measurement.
{"formula": "La5Au2Ga", "space_group": "I4/mcm", "property": "plasma frequency and Fermi velocity", "method": {"name": "r²SCAN", "program": "The DFT code and BoltzTraP2 26.3.1", "known_error": "In our tests on 28 metals, its plasma frequencies missed the measured ones by 13% in the median and were mostly too high, most of all in the magnets Fe and FeSn, at 1.7 and 2.6 times the measured."}, "notes": ["BoltzTraP2 interpolated the bands from 834 irreducible k-points. The sums over the Fermi surface are at 300 K, without spin–orbit coupling. The plasma frequency is Drude's, unscreened. All electrons are taken to have one mean free path λ, which isn't calculated. Correlations that make electrons heavier are left out.", "These are the figures of the magnetic order that is given, and can change much with that order."], "caution": "The crystal's structure or ground state is in some doubt; see the notes after the results.", "structure": {"cell": {"a": 8.398, "c": 13.462}, "sites": [["La", "4c", 0, 0, 0], ["La", "16l", 0.1612, 0.6612, 0.149], ["Au", "8h", 0.3682, 0.8682, 0], ["Ga", "4a", 0, 0, 0.25]], "relaxed_in": "r²SCAN", "starting_structure": "a calculated one from the Alexandria database"}, "values": {"plasma_frequency_eV": 2.36, "rms_fermi_velocity_1e5_m_per_s": 2.61, "resistivity_times_mean_free_path_1e-16_ohm_m2": 24.9, "lowest_plasma_frequency_eV": 2.3, "highest_plasma_frequency_eV": 2.4, "resistivity_times_mean_free_path_along_best_axis_1e-16_ohm_m2": 24.3, "resistivity_times_mean_free_path_along_worst_axis_1e-16_ohm_m2": 26.2, "spin_polarisation_of_current_percent": -3}, "ground_state": {"method": "r²SCAN", "program": "dft", "energy_above_hull_meV_per_atom": 35, "magnetic_order": "ferromagnetic", "kind_of_order_is_decided_in_this_method": false}, "notes_on_the_results": {"notes": ["The plasma frequency is 2.40 eV in the ab plane and 2.30 along c, with a root mean square of 2.36.", "The resistivity times λ is 24.3 × 10⁻¹⁶ Ω m² in the ab plane and 26.2 along c, with a harmonic mean of 24.9.", "The mean plasma frequency is 1.64 eV for the majority spin and 1.70 eV for the minority spin, which add in squares. In these sums the two spins have 0.49 and 0.44 states per eV and atom, with root-mean-square velocities of 2.49 and 2.74 × 10⁵ m/s. With one relaxation time, the current's spin polarisation is 3%, in favour of the minority spin.", "The remaining notes are on the crystal's structure and ground state.", "DFT often gives a metal weak moments that the real one lacks, so this one's may not be real."]}, "run_times": {"this_property": ["r²SCAN single point with band energies, 10 runs (16 atoms, 200 k-points, spin-polarised): from 84 s (bands at 27 k-points) to 6.5 min (bands at 320 k-points) on 16 vCPUs, summing to 32 min.", "BoltzTraP2, band interpolation and Boltzmann transport, 5 runs (16 atoms): from 5 s (23 bands, 126 irreducible k-points) to 12 s (23 bands, 834 irreducible k-points) on 4 vCPUs (Intel Xeon), summing to 34 s.", "Together these used 8.7 vCPU-hours."]}}